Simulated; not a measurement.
{"formula": "TiPdAuIn", "space_group": "F-43m", "property": "plasma frequency and Fermi velocity", "method": {"name": "r²SCAN", "program": "The DFT code and BoltzTraP2 26.3.1", "known_error": "In our tests on 28 metals, its plasma frequencies missed the measured ones by 13% in the median and were mostly too high, most of all in the magnets Fe and FeSn, at 1.7 and 2.6 times the measured."}, "notes": ["BoltzTraP2 interpolated the bands from 256 irreducible k-points. The sums over the Fermi surface are at 300 K, without spin–orbit coupling. The plasma frequency is Drude's, unscreened. All electrons are taken to have one mean free path λ, which isn't calculated. Correlations that make electrons heavier are left out."], "values": {"plasma_frequency_eV": 4.33, "rms_fermi_velocity_1e5_m_per_s": 4.73, "resistivity_times_mean_free_path_1e-16_ohm_m2": 12.8}, "structure": {"cell": {"a": 6.501}, "sites": [["Ti", "4a", 0, 0, 0], ["Pd", "4c", 0.25, 0.25, 0.25], ["Au", "4d", 0.75, 0.75, 0.75], ["In", "4b", 0.5, 0.5, 0.5]], "relaxed_in": "r²SCAN", "starting_structure": "a calculated one from the Alexandria database"}, "ground_state": {"method": "r²SCAN", "program": "dft", "energy_above_hull_meV_per_atom": 63, "magnetic_order": "none"}, "notes_on_the_results": {"notes": ["On their own k-mesh, these sums have 0.55 states per eV and atom at the Fermi level."]}, "run_times": {"this_property": ["r²SCAN single point with band energies, 5 runs (4 atoms, 9×9×9 k-mesh): from 7 s (bands at 45 k-points) to 22 s (bands at 320 k-points) on 4 vCPUs (AMD EPYC), summing to 71 s.", "BoltzTraP2, band interpolation and Boltzmann transport, 3 runs (4 atoms, 4 bands): from 5 s (45 irreducible k-points) to 8 s (256 irreducible k-points) on 4 vCPUs (AMD EPYC), summing to 19 s.", "Together these used 6.0 vCPU-minutes."]}}